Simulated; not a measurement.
{"formula": "NaLi3SiO4", "space_group": "I4_1/a", "property": "point defect", "of": {"defect": "Si on Li's site", "site": ["Li", "16f", 0.03, 0.0895, 0.5632]}, "method": {"name": "DD-RSH-CAM supercell at one k-point, with the atoms held where r²SCAN left them after a search in PBEsol, and corrected for its size", "program": "VASP 6.6.1, with our DFT code for the band gap and the permittivities, and pydefect 0.10.1 for the correction"}, "notes": ["Only the nearest neighbours are listed, so longer bonds may be left out.", "In our tests on nine oxides of Zn, Cd or main-group metals, DD-RSH-CAM's gap was always wider than the measured one, by 0.7 eV on average. So this gap may be too wide, and levels may lie nearer one edge or both than is given.", "The remaining notes are on the crystal's structure and ground state.", "The gap in r²SCAN is typically 20 to 30% too narrow, by our tests."], "caution": "Some of these results are doubtful; see the notes after them.", "structure": {"origin_choice": 2, "cell": {"a": 10.731, "c": 12.571}, "sites": [["Na", "16f", 0.2214, 0.0136, 0.4046], ["Li", "16f", 0.0003, 0.385, 0.3212], ["Li", "16f", 0.0201, 0.092, 0.056], ["Li", "16f", 0.03, 0.0895, 0.5632], ["Si", "16f", 0.0383, 0.0691, 0.8054], ["O", "16f", 0.0397, 0.3982, 0.9138], ["O", "16f", 0.0519, 0.4234, 0.7009], ["O", "16f", 0.0829, 0.4235, 0.1834], ["O", "16f", 0.0951, 0.4138, 0.453]], "relaxed_in": "r²SCAN", "starting_structure": "a measured one from the Crystallography Open Database"}, "values": {"host_band_gap_eV": 9.23, "stable_charges": null, "transition_levels": [{"charges": "+3/+1", "above_valence_band_eV": 6.07, "below_conduction_band_eV": 3.16}, {"charges": "+1/0", "above_valence_band_eV": null, "below_conduction_band_eV": null}]}, "ground_state": {"method": "r²SCAN", "program": "our DFT code", "energy_above_hull_meV_per_atom": 0, "magnetic_order": "none"}, "notes_on_the_results": {"notes": ["Charges from +3 to +1 were calculated, in a supercell of 72 atoms whose images lie 9.9 Å apart. There, at one mean-value k-point, away from Γ, VASP relaxed 13 defect structures with PBEsol, and then, with r²SCAN, the best at each charge that the defect held. A relaxation stops, often at its first step in the second functional, once it is predicted to gain under 4 meV more in the first or 8 meV in the second, and that gain is counted. One that runs out of steps may have up to 50 meV left. The size correction (after Kumagai and Oba) uses a static permittivity of 7.4 to 8.1 by axis. Of three sites it is on the one that is lowest at a charge of +3, by 0.67 and 0.90 eV in PBEsol. Its other charges were started only there, and on another site its levels may differ.", "VASP then ran DD-RSH-CAM on three of the defect's structures and on the perfect cell, with the atoms held. Those are the states that were stable in r²SCAN or might become so, and the hybrid hasn't tested any other charge. The valence-band top is the perfect cell's highest level, moved by r²SCAN's step from its k-point to the true top, and the gap of 9.2 eV is DD-RSH-CAM's by our DFT code. DD-RSH-CAM's share of exact exchange falls from 100% at short range to 40% at long range, which is the inverse of the crystal's electronic permittivity, and is half way between at 0.4 Å.", "The study in r²SCAN has these doubts. No charge more negative than +1 was calculated. The defect may rearrange again to take more carriers, so which of those are stable isn't known. The hybrid ran only on its structures, so a level beside a charge of 0 isn't settled here either.", "As the Fermi level rises through the gap, the defect's charge seems to go from +3 to +1, then 0. (+3/+1) lies 6.07 eV above the valence-band top and 3.16 eV below the conduction-band bottom. It takes more than one electron at once (negative U), and there the charge +2 lies 0.53 eV higher. (+1/0) isn't settled: at a charge of 0, its electron might trap itself in so polar a crystal, and no distortion that would trap it was calculated. It isn't known whether the defect can turn negative.", "Counting from the valence-band top, the study from r²SCAN's energies, in HSE06's gap of 6.5 eV, has (+3/+1) at 3.98 eV; (+1/0) not settled. That puts (+3/+1) 2.49 eV below HSE06's conduction-band bottom. Not all of that study's levels are settled.", "At a charge of +3, it has 4 O at 1.63 Å, where Li had 4 O at 1.93 to 2.02 Å. At a charge of +1, it has 3 O at 1.73 to 1.79 Å, where Li had 4 O at 1.93 to 2.02 Å (of which 1 O is now 2.40 Å away), and lies 0.4 Å off the site, and one O atom has moved 1.0 Å off its site.", "At a charge of +1, DD-RSH-CAM leaves a force of 0.9 eV/Å, net of any in the perfect cell, on an atom, so that state might gain up to some tenths of an eV by relaxing."], "on_the_method": {"known_error": "This sort of defect wasn't checked systematically, but donors' levels deeper than 0.1 eV were 0.4 eV from measured ones on average, and anion vacancies' 0.2 eV."}}, "run_times": {"this_property": ["Our DFT code, r²SCAN DFPT permittivity and Born charges with their ground state (72 atoms, 16 k-points, further k-points of its own for the field's response): 20 s on 16 vCPUs (AMD EPYC).", "Our DFT code, RPA@r²SCAN dielectric matrix at one q-point with its ground state (72 atoms, 1 k-point, 3,019 empty bands, 100 eV screening cutoff): 2.6 min on 16 vCPUs (AMD EPYC).", "Our DFT code, DD-RSH-CAM single point (72 atoms, 2×2×2 k-mesh): 3.6 min on 16 vCPUs (Intel Xeon).", "Our DFT code, DD-RSH-CAM's screened stand-in single point with band energies (72 atoms, 2×2×2 k-mesh, bands at 2 k-points): 5.0 min on 16 vCPUs (Intel Xeon).", "Our DFT code, r²SCAN single point (72 atoms, 16 k-points): 7 s on 16 vCPUs (AMD EPYC).", "Our DFT code, HSE06 single point with band energies (72 atoms, 2×2×2 k-mesh, bands at 2 k-points): 4.9 min on 16 vCPUs (AMD EPYC).", "Our DFT code, r²SCAN single point with band energies (72 atoms, 3×3×3 k-mesh, bands at 4 k-points): 11 s on 16 vCPUs (AMD EPYC).", "Our DFT code, r²SCAN DFPT Γ-point phonons, permittivity and Born charges with their ground state (72 atoms, 16 k-points, further k-points of its own for the field's response): 4.5 min on 16 vCPUs (AMD EPYC).", "pydefect, finite-size charge corrections, 19 runs: 2 to 3 s each on 4 vCPUs (AMD EPYC), summing to 53 s.", "Its runs, timed or not, include those on the perfect crystal, and the semilocal search for the defect's structures."]}}